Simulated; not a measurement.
{"formula": "Ca2RhH5", "space_group": "I4mm", "property": "effective masses", "method": {"name": "r²SCAN without spin–orbit coupling or phonons, as the bare bands' conductivity masses, averaged over each edge's carriers at 300 K", "program": "The DFT code and BoltzTraP2 26.3.1", "known_error": "We have no test on the edges of a gap that may lie between d levels, whose masses depend strongly on the functional."}, "notes": ["A carrier's mass is the harmonic mean over directions.", "The distance to the next band is the least at one k-point, among the states within 0.1 eV of the edge.", "Coordinates of k are in the reciprocal axes of the conventional cell."], "values": {"electron_mass_mₑ": 0.71, "electron_masses_by_direction_mₑ": {"in the ab plane": 0.92, "along c": 0.49}, "electron_density_of_states_mass_mₑ": 1.2, "effective_density_of_conduction_states_at_300_K_per_cm3": 3.4e+19, "conduction_bottom_at": "zone-boundary point k = (0.5, 0.5, 0)", "distance_to_the_next_conduction_band_eV": 1.68, "hole_mass_mₑ": 1.6, "hole_masses_by_direction_mₑ": {"in the ab plane": 1.9, "along c": 1.2}, "hole_density_of_states_mass_mₑ": 3.8, "effective_density_of_valence_states_at_300_K_per_cm3": 1.8e+20, "valence_top_at": "zone-boundary point k = (0.5, 0.5, 0)", "distance_to_the_next_valence_band_eV": 2.13}, "structure": {"cell": {"a": 5.036, "c": 7.345}, "sites": [["Ca", "4b", 0, 0.5, 0], ["Rh", "2a", 0, 0, 0.2426], ["H", "2a", 0, 0, 0.0021], ["H", "8c", 0.2332, 0.2332, 0.257]], "relaxed_in": "r²SCAN", "starting_structure": "a calculated one, made by putting other elements into a structure from the Materials Project or the Crystallography Open Database and relaxing it with the learned potential PET-OMat"}, "ground_state": {"method": "r²SCAN", "program": "dft", "energy_above_hull_meV_per_atom": 0, "magnetic_order": "none"}, "notes_on_the_results": {"notes": ["The remaining notes are on the crystal's structure and ground state.", "At its size, the gap in r²SCAN is typically 20 to 40% too narrow, by our tests, and can be under half the real one."]}, "run_times": {"this_property": ["r²SCAN single point with band energies, 5 runs (8 atoms, 6×6×6 k-mesh): from 5 s (bands at 1 k-point) to 14 s (bands at 251 k-points) on 4 vCPUs, summing to 45 s.", "r²SCAN single point with band energies, 2 runs (8 atoms, 6×6×6 k-mesh, bands at 320 k-points): 5 s each on 16 vCPUs (AMD EPYC).", "BoltzTraP2, band interpolation and Boltzmann transport (8 atoms, 2 bands, 579 irreducible k-points): 33 s on 4 vCPUs (AMD EPYC).", "Together these used 7.9 vCPU-minutes."]}}